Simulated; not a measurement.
{"formula": "CaBi2O4", "space_group": "C2/c", "property": "point defect", "of": {"defect": "Bi on Ca's site", "site": ["Ca", "8f", 0.2066, 0.2129, 0.3365]}, "method": {"name": "HSE06 supercell at one k-point, with the atoms held where r²SCAN left them after a search in PBEsol, and corrected for its size", "program": "VASP 6.6.1, with our DFT code for the band gap and the permittivities, and pydefect 0.10.1 for the correction", "known_error": "This sort of defect wasn't checked systematically, but donors' levels deeper than 0.1 eV were 0.3 eV from measured ones on average, and anion vacancies' 0.5 eV."}, "notes": ["Only the nearest neighbours are listed, so longer bonds may be left out.", "In such a compound of Bi, HSE06's gap may be too wide as well as too narrow, and the levels' depths err with it.", "The remaining notes are on the crystal's structure and ground state.", "With spin–orbit coupling a gap in r²SCAN is usually too narrow, so it needn't be nearer the real one than the gap without."], "caution": "Some of these results are doubtful; see the notes after them.", "values": {"host_band_gap_eV": 3.67, "stable_charges": null, "transition_levels": [{"charges": "+3/+1", "above_valence_band_eV": null, "below_conduction_band_eV": null}, {"charges": "+1/0", "above_valence_band_eV": null, "below_conduction_band_eV": null}]}, "structure": {"cell": {"a": 16.814, "b": 11.64, "c": 12.342, "beta": 125.02}, "sites": [["Ca", "8f", 0.0469, 0.1007, 0.4188], ["Ca", "8f", 0.2066, 0.2129, 0.3365], ["Bi", "8f", 0.0624, 0.4065, 0.4395], ["Bi", "8f", 0.0844, 0.26, 0.9888], ["Bi", "8f", 0.1472, 0.0976, 0.7683], ["Bi", "8f", 0.1911, 0.4618, 0.7844], ["O", "8f", 0.004, 0.1069, 0.9242], ["O", "8f", 0.0597, 0.3657, 0.6054], ["O", "8f", 0.0644, 0.2834, 0.1392], ["O", "8f", 0.1019, 0.062, 0.2844], ["O", "8f", 0.1452, 0.2722, 0.4532], ["O", "8f", 0.1873, 0.0826, 0.6356], ["O", "8f", 0.2002, 0.4899, 0.6216], ["O", "8f", 0.2239, 0.1844, 0.1595]], "relaxed_in": "r²SCAN", "starting_structure": "a calculated one from the Materials Project"}, "ground_state": {"method": "r²SCAN", "program": "our DFT code", "energy_above_hull_meV_per_atom": 0, "magnetic_order": "none"}, "notes_on_the_results": {"notes": ["Charges from +3 to +1 were calculated, in a supercell of 56 atoms whose images lie 10.2 Å apart. There, at one mean-value k-point, away from Γ, VASP relaxed ten defect structures with PBEsol, and then, with r²SCAN, the best at each charge that the defect held. A relaxation stops, often at its first step in the second functional, once it is predicted to gain under 4 meV more in the first or 8 meV in the second, and that gain is counted. One that runs out of steps may have up to 50 meV left. The size correction (after Kumagai and Oba) uses a static permittivity of 8 to 23 by axis. Of two sites it is on the one that is lowest at a charge of +3, by 0.06 eV in PBEsol. Its other charges were started only there, and on another site its levels may differ.", "VASP then ran HSE06 on three of the defect's structures and on the perfect cell, with the atoms held. Those are the states that were stable in r²SCAN or might become so, and the hybrid hasn't tested any other charge. The valence-band top is the perfect cell's highest level, moved by r²SCAN's step from its k-point to the true top, and the gap of 3.7 eV is HSE06's by our DFT code. These values leave out spin–orbit coupling, which narrows the ground state's gap by 0.12 eV.", "The study in r²SCAN has these doubts. At a charge of +3, but for the move of the valence-band top to HSE06's, holes are bound hardly more deeply than in the perfect crystal, if at all, and may lie on the host. So that charge isn't counted. Whether a charge more positive than +1 is stable isn't known, since that turns on an energy that this method can't give. No charge more negative than +1 was calculated. The defect may rearrange again to take more carriers, so which of those are stable isn't known. The hybrid ran only on its structures, so a level beside a charge of +3 and 0 isn't settled here either.", "As the Fermi level rises through the gap, the defect's charge seems to go from +3 to +1, then 0. (+3/+1) isn't settled, and came out 0.64 eV above the valence-band top and 3.03 eV below the conduction-band bottom. It takes more than one electron at once (negative U), and there the charge +2 lies 0.16 eV higher. (+1/0) isn't settled: at a charge of 0, its electron might trap itself in so polar a crystal, and no distortion that would trap it was calculated. It isn't known whether the defect can turn negative.", "Counting from the valence-band top, the study from r²SCAN's energies, in the same gap, has (+3/+1) at 0.64 eV; (+1/0) not settled. Not all of that study's levels are settled.", "At a charge of +3, it has 6 O at 2.10 to 2.26 Å, where Ca had 6 O at 2.30 to 2.71 Å (of which 1 O is now 3.35 Å away). At a charge of +1, it has 6 O at 2.20 to 2.70 Å, where Ca had 6 O at 2.30 to 2.71 Å.", "The remaining notes are on the crystal's structure and ground state.", "Learned potentials relaxed some other structures of this formula and put them higher, and DFT didn't calculate them, so one may still be lower.", "The ground state's band edges weren't searched for again with spin–orbit coupling, so its gap with that may be too wide.", "Without spin–orbit coupling, a wide gap in r²SCAN of an oxide of Bi is typically within about 10% of the measured edge of absorption."]}, "run_times": {"this_property": ["Our DFT code, r²SCAN single point (56 atoms, 12 k-points): 10 s on 16 vCPUs (AMD EPYC).", "Our DFT code, HSE06 single point with band energies (56 atoms, 9 k-points, bands at 1 k-point): 4.9 min on 32 vCPUs (AMD EPYC).", "Our DFT code, r²SCAN single point with band energies (56 atoms, 3×3×3 k-mesh, bands at 4 k-points): 23 s on 16 vCPUs (AMD EPYC).", "Our DFT code, r²SCAN DFPT Γ-point phonons, permittivity and Born charges with their ground state (56 atoms, 12 k-points, further k-points of its own for the field's response): 6.2 min on 16 vCPUs (AMD EPYC).", "pydefect, finite-size charge corrections, 16 runs: 2 to 3 s each on 4 vCPUs, summing to 39 s.", "Its runs, timed or not, include those on the perfect crystal, and the semilocal search for the defect's structures."]}}